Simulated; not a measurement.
{"material": "amorphous Fe₇₉B₁₄Si₄Nb₂Cu₁", "nominal_atomic_percent": {"B": 14.0, "Cu": 1.0, "Fe": 79.0, "Nb": 2.0, "Si": 4.0}, "how_its_cells_were_made": "The learned potential PET-OMat-S 1.0 cooled 4 melts of about 100 atoms (starting temperature 2500 to 2700 K) at 69 to 75 K/ps, with its pressure corrected to DFT's, to 45% of their starting temperature, and then to 300 K in a few ps. VASP, in r²SCAN at one k-point, with collinear spin from a ferromagnetic start, then relaxed each glass's atoms and volume at 0 K. So fast a quench leaves more disorder than a real glass has, and the composition may really crystallise or unmix.", "cell": "Number 1 of 4. One cell's values scatter about the glass's.", "atoms_in_the_cell": {"B": 15, "Cu": 1, "Fe": 82, "Nb": 2, "Si": 4}, "structure": {"method": "A learned potential's quench, relaxed in r²SCAN by VASP.", "cubic_cell_side_angstrom": 10.491, "positions_angstrom": {"B": [[0.29, 7.67, 3.81], [9.02, 6.57, 7.04], [1.42, 8.58, 0.68], [6.95, 3.73, 9.08], [10.03, 3.24, 6.68], [8.71, 2.96, 1.41], [7.26, 9.65, 6.53], [4.53, 7.77, 1.47], [5.63, 1.85, 0.5], [7.9, 0.28, 7.89], [6.34, 7.96, 9.35], [7.67, 6.29, 6.02], [4.95, 5.36, 4.58], [7.28, 1.93, 4.24], [0.2, 0.78, 2.45]], "Cu": [[2.71, 6.81, 1.37]], "Fe": [[9.67, 4.82, 1.37], [4.02, 3.21, 1.31], [0.14, 3.06, 3.06], [4.26, 0.99, 2.08], [5.98, 9.88, 8.28], [4.02, 5.62, 7.88], [5.66, 10.16, 0.32], [4.85, 3.45, 9.61], [1.18, 3.64, 5.52], [9.56, 9.47, 3.43], [8.83, 1.34, 2.78], [9.06, 8.92, 7.72], [3.1, 3.36, 7.8], [8.92, 3.63, 9.81], [2.82, 5.46, 5.51], [7.93, 9.43, 9.81], [9.27, 6.34, 3.3], [6.78, 3.61, 0.71], [7.44, 7.9, 3.2], [5.73, 5.77, 6.38], [8.1, 3.75, 3.21], [4.87, 7.82, 7.58], [0.57, 3.03, 8.56], [1.06, 5.42, 3.48], [3.46, 5.12, 3.15], [5.61, 3.88, 3.09], [9.17, 2.26, 5.08], [2.01, 1.37, 1.72], [7.58, 9.88, 1.84], [3.31, 9.37, 0.99], [0.37, 7.15, 1.66], [6.46, 7.77, 0.87], [8.44, 2.5, 7.69], [5.27, 6.73, 3.05], [7.06, 5.75, 4.23], [4.27, 7.39, 5.18], [6.79, 1.3, 6.31], [9.19, 0.08, 6.04], [1.52, 10.43, 10.21], [2.2, 1.17, 8.24], [6.48, 1.53, 2.37], [5.15, 1.5, 4.45], [1.32, 9.41, 2.59], [2.47, 7.73, 6.81], [10.29, 8.44, 9.88], [1.74, 5.38, 7.74], [9.22, 4.8, 5.41], [10.0, 4.92, 7.77], [4.94, 5.54, 0.99], [0.54, 6.42, 5.62], [2.94, 1.79, 5.8], [7.99, 1.3, 0.37], [7.35, 5.74, 1.72], [10.48, 2.17, 0.63], [2.11, 7.61, 9.41], [4.96, 9.94, 5.93], [3.01, 5.11, 9.99], [4.39, 7.62, 9.96], [0.92, 9.61, 7.91], [1.66, 4.22, 1.43], [9.75, 0.67, 9.03], [0.26, 7.28, 7.84], [8.95, 7.84, 5.33], [7.21, 7.57, 7.57], [0.54, 1.41, 6.68], [7.34, 10.28, 4.42], [4.32, 3.61, 5.42], [9.91, 10.15, 0.95], [7.68, 4.95, 7.59], [3.05, 10.47, 3.98], [0.83, 0.97, 4.34], [0.66, 9.06, 5.36], [6.49, 8.04, 5.34], [3.97, 1.1, 9.97], [2.76, 2.84, 3.56], [6.9, 3.61, 5.42], [6.54, 1.63, 9.03], [6.01, 5.76, 9.22], [0.55, 5.58, 9.97], [5.73, 3.53, 7.44], [3.49, 9.59, 8.61], [2.38, 7.62, 3.86]], "Nb": [[5.23, 9.35, 3.12], [8.52, 6.52, 9.59]], "Si": [[2.29, 2.72, 10.16], [2.55, 10.09, 6.3], [8.75, 7.93, 1.27], [4.6, 1.35, 7.58]]}}, "density": {"method": "The volume that VASP's r²SCAN gave after the learned potential's quench.", "known_error": "Against 31 measured amorphous metals it was 3% high on average, and its root-mean-square error in a change was 9%.", "g_per_cm3": 7.34}}